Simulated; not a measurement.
{"material": "LaCu₂ on AlN(0001)", "family": "contacts to nitride semiconductors", "design": {"semiconductor": "AlN", "face": "(0001)", "contact": "LaCu2"}, "name": "LaCu₂ on AlN(0001)", "semiconductor": "AlN", "semiconductor_face": "(0001)", "contact": "LaCu2", "contact_structure": "relaxed from COD 1524225", "contact_space_group": "P6/mmm", "spin": "none, so any magnetic order is left out", "terminating_element": null, "segregated_element": null, "method": "Periodic cells of alternating semiconductor and contact, each with two interfaces and its own orientation of the contact, which takes the strain. The learned potential PET-MAD chose each cell's endings and arrangement. Our DFT code then relaxed all but the semiconductor's middle in r²SCAN (PAW, 480 eV). A barrier joins r²SCAN's Fermi level to the bulk's HSE06 band edges through the electrostatic potential in that middle, with spin–orbit coupling in the valence edge. It is the named face's, and the interface energy is the mean of that face's and the opposite one's. The interface energy is against the bulk semiconductor and the strained contact, whose strain energy is the learned potential's, at the chemical potentials given, which are in the middle of any range that is left free, and against the pure element for any added atoms. That with no reservoir has each cell at the potentials that favour it least, of those that the two crystals allow. A relaxation has settled once its forces are under 0.12 eV/Å and the next step promises under 0.03 eV, or once they are under 0.35 eV/Å and two steps have gained under 0.03 eV.", "check_against_measurements": {"summary": "This method failed its comparison with measurements on such contacts. Against published electron barriers of 13 contacts on GaN and AlN, it was 1.16 eV off (root mean square), though studies of n-type and p-type layers differ by more than that among themselves. Within one study, the difference between two contacts was 1.00 eV off, which is worse than the 0.42 eV of predicting none. AlGaN₂, BN, most compounds and interface energies are unchecked. That comparison came before the search was made to favour stoichiometric faces, and a rerun of most of its cases was still worse than predicting none. The calculated gaps of GaN and AlN are 3.15 and 5.61 eV, against a measured 3.43 (Liu et al., MRS Proceedings) and 6.02 (Physical Review B 82, 075208, 2010). So these values are this method's, and aren't known to be a real contact's.", "properties": {}}, "notes": ["on this polar face the barrier is rough, as the potential's slope in the semiconductor's middle is followed in a straight line to the face", "every interface is clean and at 0 K; the search lets the outer 3 to 4 Å of each crystal mix, which for a reactive metal can take up most or all of the contact, as that may be only 11 Å thick", "the search is short and can miss the lowest arrangement, and the barriers have no image lowering or band bending", "the k-mesh is shifted to leave out the zone's centre, so states at a band's very edge aren't sampled; a negative barrier means that the Fermi level lies in the band, and its size is rough", "VASP supplied the band edges' small steps from the k-mesh to the true extrema, and the spin–orbit shift", "in choosing the cells, any more or less N than a stoichiometric face has was priced at whichever end of the semiconductor's range of chemical potentials favours it least", "the search could add or remove outer atoms, so the element that meets the contact needn't be the one that usually ends this face"], "electron_barrier_eV": 2.49, "hole_barrier_eV": 3.12, "hse06_band_gap_eV": 5.61, "interface_energy_J_per_m2": 1.42, "interface_energy_with_no_reservoir_J_per_m2": 1.53, "values_are": "means over the cells", "cells_without_a_result": 0, "barrier_standard_error_eV": 0.16, "barrier_standard_error_is": "from the 0.27 eV by which such a contact's cells usually scatter", "chemical_potentials_against_the_elements_eV": {"Al": -1.63, "N": -1.63, "La": -0.3, "Cu": -0.15}, "cells": [{"contact_face": "(10-11)", "contact_strains_percent": [0.2, -3.7], "area_angstrom2": 66.8, "formula": "Al72Cu26La16N72", "electron_barrier_eV": 2.55, "hole_barrier_eV": 3.05, "interface_energy_J_per_m2": 1.44, "rough_electron_barrier_at_the_opposite_face_eV": 2.69, "k_mesh": [4, 4, 1], "largest_force_eV_per_angstrom": 0.126, "relaxation_settled": true, "thickest_mixed_layer_angstrom": 0.0, "contact_atoms": 42, "contact_atoms_over_3.6_angstrom_from_the_semiconductors": 27, "structure_from_the_learned_potential": {"lattice_angstrom": [[-1.553, 8.069, 0.0], [-7.765, -2.69, 0.0], [-3.025, -3.013, 36.205]], "species": ["Cu", "Cu", "La", "La", "La", "Cu", "Cu", "Cu", "Cu", "Cu", "Cu", "La", "La", "La", "La", "N", "N", "N", "N", "N", "N", "N", "N", "Al", "Al", "Al", "Al", "Al", "Al", "Al", "Al", "N", "N", "N", "N", "N", "N", "N", "N", "Al", "Al", "Al", "Al", "Al", "Al", "Al", "Al", "N", "N", "N", "N", "N", "N", "N", "N", "Al", "Al", "Al", "Al", "Al", "Al", "Al", "Al", "N", "N", "N", "N", "N", "N", "N", "N", "Al", "Al", "Al", "Al", "Al", "Al", "Al", "Al", "N", "N", "N", "N", "N", "N", "N", "N", "Al", "Al", "Al", "Al", "Al", "Al", "Al", "Al", "N", "N", "N", "N", "N", "N", "N", "N", "Al", "Al", "Al", "Al", "Al", "Al", "Al", "Al", "N", "N", "N", "N", "N", "N", "N", "N", "Al", "Al", "Al", "Al", "Al", "Al", "Al", "Al", "N", "N", "N", "N", "N", "N", "N", "N", "Al", "Al", "Al", "Al", "Al", "Al", "Al", "Al", "N", "N", "N", "N", "N", "N", "N", "N", "Al", "Al", "Al", "Al", "Al", "Al", "Al", "Al", "Cu", "Cu", "Cu", "Cu", "Cu", "La", "Cu", "La", "La", "Cu", "Cu", "Cu", "La", "La", "La", "Cu", "Cu", "Cu", "Cu", "Cu", "Cu", "La", "La", "La", "Cu", "Cu", "Cu"], "cartesian_positions_angstrom": [[-6.514, 1.759, -15.516], [-4.378, 5.232, -15.427], [-3.478, 2.239, -15.685], [-9.252, 3.324, -15.546], [-5.492, -0.986, -15.558], [-0.609, 0.87, -15.396], [-2.581, -0.454, -14.531], [-8.397, 0.59, -14.522], [-6.186, 3.836, -14.346], [-8.051, 5.394, -13.707], [-2.971, 3.953, -13.68], [-1.214, 1.293, -12.325], [-5.0, 5.751, -12.328], [-5.166, 1.263, -12.219], [-1.113, 5.756, -12.241], [-3.123, 0.013, -10.49], [-0.005, 0.005, -10.384], [-3.102, 5.36, -10.382], [-6.187, 0.069, -10.301], [-4.708, 2.638, -10.282], [-1.524, 2.644, -10.276], [-7.809, 2.696, -10.226], [-6.156, 5.387, -10.24], [-3.113, 7.17, -9.742], [-3.108, 1.781, -9.685], [-7.744, 4.543, -9.676], [-4.653, -0.873, -9.679], [-7.699, -0.883, -9.644], [-4.635, 4.423, -9.634], [-1.598, 4.41, -9.617], [-6.272, 1.82, -9.55], [-3.113, 7.172, -7.835], [-3.106, 1.78, -7.794], [-4.651, -0.884, -7.791], [-7.77, 4.492, -7.784], [-7.746, -0.899, -7.769], [-4.646, 4.468, -7.762], [-1.566, 4.474, -7.753], [-6.224, 1.799, -7.707], [-6.209, 5.383, -7.185], [-1.56, 8.064, -7.181], [-3.1, -0.004, -7.177], [-1.552, 2.675, -7.168], [-3.111, 5.389, -7.167], [-7.784, 2.706, -7.15], [-4.648, 2.682, -7.147], [-6.202, -0.006, -7.144], [-6.209, -0.006, -5.264], [-7.772, 2.694, -5.268], [-3.102, -0.003, -5.286], [-4.653, 2.687, -5.266], [-6.211, 5.38, -5.288], [-0.006, -0.004, -5.288], [-1.553, 2.685, -5.28], [-3.108, 5.386, -5.28], [-7.766, -0.901, -4.675], [-1.557, 4.481, -4.675], [-4.655, -0.9, -4.674], [-6.214, 1.794, -4.674], [-7.766, 4.487, -4.676], [-3.106, 7.173, -4.671], [-3.103, 1.789, -4.671], [-4.66, 4.484, -4.676], [-7.765, -0.897, -2.781], [-1.553, 4.483, -2.781], [-4.659, -0.897, -2.781], [-6.212, 1.793, -2.781], [-7.765, 4.483, -2.781], [-3.106, 7.173, -2.781], [-3.106, 1.793, -2.781], [-4.659, 4.483, -2.781], [-6.212, 0.0, -2.193], [-7.765, 2.69, -2.193], [-3.106, 0.0, -2.193], [-4.659, 2.69, -2.193], [-6.212, 5.38, -2.193], [0.0, 0.0, -2.193], [-1.553, 2.69, -2.193], [-3.106, 5.38, -2.193], [-6.212, 0.0, -0.294], [-7.765, 2.69, -0.294], [-3.106, 0.0, -0.294], [-4.659, 2.69, -0.294], [-6.212, 5.38, -0.294], [0.0, 0.0, -0.294], [-1.553, 2.69, -0.294], [-3.106, 5.38, -0.294], [-7.765, -0.897, 0.294], [-1.553, 4.483, 0.294], [-4.659, -0.897, 0.294], [-6.212, 1.793, 0.294], [-7.765, 4.483, 0.294], [-3.106, 7.173, 0.294], [-3.106, 1.793, 0.294], [-4.659, 4.483, 0.294], [-7.765, -0.897, 2.193], [-1.553, 4.483, 2.193], [-4.659, -0.897, 2.193], [-6.212, 1.793, 2.193], [-7.765, 4.483, 2.193], [-3.106, 7.173, 2.193], [-3.106, 1.793, 2.193], [-4.659, 4.483, 2.193], [-6.212, 0.0, 2.781], [-7.765, 2.69, 2.781], [-3.106, 0.0, 2.781], [-4.659, 2.69, 2.781], [-6.212, 5.38, 2.781], [0.0, 0.0, 2.781], [-1.553, 2.69, 2.781], [-3.106, 5.38, 2.781], [-6.214, 0.001, 4.694], [-7.775, 2.696, 4.693], [-3.102, -0.003, 4.696], [-4.662, 2.692, 4.698], [-6.217, 5.378, 4.691], [0.01, -0.003, 4.692], [-1.551, 2.693, 4.693], [-3.099, 5.374, 4.691], [-7.769, -0.903, 5.258], [-1.55, 4.482, 5.279], [-4.661, -0.901, 5.255], [-6.228, 1.799, 5.25], [-7.762, 4.481, 5.284], [-3.091, 7.167, 5.252], [-3.102, 1.796, 5.252], [-4.659, 4.496, 5.254], [-3.077, 7.162, 7.157], [-6.239, 1.806, 7.159], [-4.662, 4.511, 7.164], [-7.775, -0.908, 7.172], [-4.662, -0.897, 7.175], [-3.102, 1.796, 7.173], [-7.754, 4.477, 7.231], [-1.546, 4.477, 7.22], [-4.678, 2.708, 7.657], [-6.229, 0.01, 7.689], [-3.079, -0.017, 7.673], [-3.107, 5.386, 7.752], [-1.552, 8.069, 7.767], [-6.203, 5.39, 7.767], [-1.546, 2.677, 7.751], [-7.769, 2.687, 7.799], [-4.695, 2.721, 9.538], [-6.248, 0.029, 9.581], [-3.061, -0.023, 9.57], [-3.118, 5.388, 9.666], [-0.002, 0.004, 9.69], [-6.187, 5.431, 9.75], [-1.575, 2.635, 9.724], [-7.773, 2.675, 9.81], [-3.204, 1.759, 10.047], [-4.664, -0.784, 10.126], [-6.16, 1.791, 10.244], [-4.651, 4.447, 10.278], [-7.727, -0.882, 10.31], [-1.609, 4.429, 10.296], [-7.742, 4.515, 10.314], [-3.106, 7.167, 10.342], [-4.955, 0.862, 12.26], [-8.936, 5.452, 12.24], [-3.065, 4.747, 12.301], [-4.968, 3.268, 12.712], [-7.024, -0.302, 12.897], [-7.868, 2.587, 13.072], [-3.106, 7.017, 13.054], [-2.171, 1.909, 13.061], [-5.962, 6.041, 13.05], [-2.741, -0.391, 15.144], [-6.25, 4.013, 15.235], [-8.241, 0.432, 15.288], [-5.36, 1.181, 15.414], [-3.376, 4.784, 15.46], [-7.562, -2.46, 15.386], [-8.123, 2.722, 16.166], [-6.121, 6.32, 16.108], [-2.387, 1.833, 16.2], [-6.411, -0.682, 17.471], [-4.238, 2.892, 17.618], [-2.138, 6.462, 17.624], [-3.384, -0.072, 18.319], [-1.283, 3.591, 18.385], [-6.911, 4.418, 18.313], [-6.126, 1.547, 18.507], [-3.997, 5.17, 18.592], [-8.3, -1.967, 18.397]]}, "structure_relaxed_in_r2scan": {"lattice_angstrom": [[-1.553, 8.069, 0.0], [-7.765, -2.69, 0.0], [-3.043, -3.202, 36.505]], "species": ["Cu", "Cu", "La", "La", "La", "Cu", "Cu", "Cu", "Cu", "Cu", "Cu", "La", "La", "La", "La", "N", "N", "N", "N", "N", "N", "N", "N", "Al", "Al", "Al", "Al", "Al", "Al", "Al", "Al", "N", "N", "N", "N", "N", "N", "N", "N", "Al", "Al", "Al", "Al", "Al", "Al", "Al", "Al", "N", "N", "N", "N", "N", "N", "N", "N", "Al", "Al", "Al", "Al", "Al", "Al", "Al", "Al", "N", "N", "N", "N", "N", "N", "N", "N", "Al", "Al", "Al", "Al", "Al", "Al", "Al", "Al", "N", "N", "N", "N", "N", "N", "N", "N", "Al", "Al", "Al", "Al", "Al", "Al", "Al", "Al", "N", "N", "N", "N", "N", "N", "N", "N", "Al", "Al", "Al", "Al", "Al", "Al", "Al", "Al", "N", "N", "N", "N", "N", "N", "N", "N", "Al", "Al", "Al", "Al", "Al", "Al", "Al", "Al", "N", "N", "N", "N", "N", "N", "N", "N", "Al", "Al", "Al", "Al", "Al", "Al", "Al", "Al", "N", "N", "N", "N", "N", "N", "N", "N", "Al", "Al", "Al", "Al", "Al", "Al", "Al", "Al", "Cu", "Cu", "Cu", "Cu", "Cu", "La", "Cu", "La", "La", "Cu", "Cu", "Cu", "La", "La", "La", "Cu", "Cu", "Cu", "Cu", "Cu", "Cu", "La", "La", "La", "Cu", "Cu", "Cu"], "cartesian_positions_angstrom": [[-6.387, 1.738, -15.626], [-4.263, 5.244, -15.515], [-3.385, 2.298, -15.63], [-9.101, 3.27, -15.547], [-5.392, -1.008, -15.564], [-0.517, 0.873, -15.475], [-2.421, -0.506, -14.601], [-8.241, 0.57, -14.495], [-6.126, 3.871, -14.464], [-7.967, 5.467, -13.666], [-2.918, 3.92, -13.604], [-1.278, 1.319, -12.318], [-5.055, 5.797, -12.358], [-5.233, 1.286, -12.241], [-1.175, 5.846, -12.212], [-3.12, 0.014, -10.434], [-0.007, 0.002, -10.347], [-3.095, 5.371, -10.34], [-6.19, 0.072, -10.258], [-4.712, 2.64, -10.25], [-1.533, 2.635, -10.228], [-7.805, 2.7, -10.222], [-6.153, 5.398, -10.218], [-3.118, 7.175, -9.724], [-3.122, 1.781, -9.675], [-7.738, 4.545, -9.681], [-4.655, -0.866, -9.674], [-7.697, -0.887, -9.649], [-4.629, 4.428, -9.652], [-1.592, 4.41, -9.628], [-6.274, 1.824, -9.549], [-3.116, 7.177, -7.799], [-3.108, 1.78, -7.763], [-4.65, -0.884, -7.763], [-7.767, 4.494, -7.768], [-7.745, -0.904, -7.75], [-4.643, 4.469, -7.752], [-1.566, 4.476, -7.741], [-6.229, 1.804, -7.688], [-6.204, 5.382, -7.193], [-1.558, 8.064, -7.183], [-3.102, -0.003, -7.169], [-1.549, 2.676, -7.179], [-3.11, 5.388, -7.174], [-7.787, 2.707, -7.158], [-4.65, 2.685, -7.156], [-6.203, -0.003, -7.154], [-6.208, -0.004, -5.259], [-7.771, 2.695, -5.261], [-3.103, -0.001, -5.27], [-4.655, 2.689, -5.26], [-6.212, 5.379, -5.28], [-0.004, -0.001, -5.276], [-1.552, 2.687, -5.273], [-3.108, 5.384, -5.271], [-7.765, -0.898, -4.682], [-1.556, 4.482, -4.683], [-4.655, -0.9, -4.68], [-6.214, 1.794, -4.682], [-7.766, 4.487, -4.683], [-3.105, 7.173, -4.679], [-3.103, 1.792, -4.678], [-4.66, 4.485, -4.683], [-7.765, -0.897, -2.781], [-1.553, 4.483, -2.781], [-4.659, -0.897, -2.781], [-6.212, 1.793, -2.781], [-7.765, 4.483, -2.781], [-3.106, 7.173, -2.781], [-3.106, 1.793, -2.781], [-4.659, 4.483, -2.781], [-6.212, 0.0, -2.193], [-7.765, 2.69, -2.193], [-3.106, 0.0, -2.193], [-4.659, 2.69, -2.193], [-6.212, 5.38, -2.193], [0.0, 0.0, -2.193], [-1.553, 2.69, -2.193], [-3.106, 5.38, -2.193], [-6.212, 0.0, -0.294], [-7.765, 2.69, -0.294], [-3.106, 0.0, -0.294], [-4.659, 2.69, -0.294], [-6.212, 5.38, -0.294], [0.0, 0.0, -0.294], [-1.553, 2.69, -0.294], [-3.106, 5.38, -0.294], [-7.765, -0.897, 0.294], [-1.553, 4.483, 0.294], [-4.659, -0.897, 0.294], [-6.212, 1.793, 0.294], [-7.765, 4.483, 0.294], [-3.106, 7.173, 0.294], [-3.106, 1.793, 0.294], [-4.659, 4.483, 0.294], [-7.765, -0.897, 2.193], [-1.553, 4.483, 2.193], [-4.659, -0.897, 2.193], [-6.212, 1.793, 2.193], [-7.765, 4.483, 2.193], [-3.106, 7.173, 2.193], [-3.106, 1.793, 2.193], [-4.659, 4.483, 2.193], [-6.212, 0.0, 2.781], [-7.765, 2.69, 2.781], [-3.106, 0.0, 2.781], [-4.659, 2.69, 2.781], [-6.212, 5.38, 2.781], [0.0, 0.0, 2.781], [-1.553, 2.69, 2.781], [-3.106, 5.38, 2.781], [-6.213, -0.001, 4.682], [-7.772, 2.693, 4.681], [-3.103, -0.005, 4.68], [-4.66, 2.691, 4.685], [-6.22, 5.382, 4.682], [0.01, -0.001, 4.684], [-1.548, 2.694, 4.679], [-3.101, 5.378, 4.681], [-7.766, -0.9, 5.273], [-1.55, 4.481, 5.286], [-4.658, -0.897, 5.273], [-6.225, 1.795, 5.261], [-7.762, 4.478, 5.293], [-3.096, 7.172, 5.267], [-3.097, 1.791, 5.258], [-4.662, 4.495, 5.259], [-3.09, 7.172, 7.161], [-6.239, 1.798, 7.153], [-4.662, 4.508, 7.152], [-7.764, -0.905, 7.174], [-4.656, -0.893, 7.181], [-3.1, 1.79, 7.151], [-7.752, 4.48, 7.218], [-1.548, 4.47, 7.202], [-4.67, 2.699, 7.67], [-6.219, 0.01, 7.744], [-3.084, -0.002, 7.748], [-3.106, 5.385, 7.762], [-1.552, 8.069, 7.787], [-6.199, 5.391, 7.796], [-1.552, 2.667, 7.78], [-7.77, 2.682, 7.816], [-4.69, 2.709, 9.518], [-6.227, 0.03, 9.635], [-3.064, 0.002, 9.648], [-3.117, 5.388, 9.654], [0.009, 0.005, 9.688], [-6.19, 5.42, 9.744], [-1.569, 2.636, 9.707], [-7.783, 2.662, 9.778], [-3.216, 1.803, 10.208], [-4.652, -0.811, 10.229], [-6.154, 1.816, 10.293], [-4.643, 4.435, 10.277], [-7.731, -0.885, 10.353], [-1.617, 4.427, 10.302], [-7.746, 4.494, 10.333], [-3.088, 7.159, 10.366], [-4.936, 0.624, 12.31], [-8.949, 5.348, 12.318], [-3.039, 4.527, 12.381], [-4.896, 2.983, 12.42], [-6.997, -0.445, 13.025], [-7.873, 2.551, 13.171], [-3.048, 6.796, 13.141], [-2.095, 1.712, 13.234], [-5.936, 5.716, 13.179], [-2.648, -0.609, 15.305], [-6.221, 3.821, 15.534], [-8.18, 0.288, 15.409], [-5.287, 0.969, 15.494], [-3.293, 4.615, 15.637], [-7.495, -2.604, 15.586], [-8.1, 2.545, 16.366], [-6.06, 6.144, 16.311], [-2.317, 1.651, 16.391], [-6.342, -0.854, 17.704], [-4.19, 2.697, 17.772], [-2.116, 6.316, 17.829], [-3.293, -0.276, 18.489], [-1.204, 3.419, 18.564], [-6.856, 4.238, 18.561], [-6.028, 1.363, 18.734], [-3.926, 4.936, 18.839], [-8.196, -2.146, 18.697]]}}, {"contact_face": "(0001)", "contact_strains_percent": [-4.5, -4.5], "area_angstrom2": 58.5, "formula": "Al63Cu25La16N63", "electron_barrier_eV": 2.5, "hole_barrier_eV": 3.11, "interface_energy_J_per_m2": 1.32, "rough_electron_barrier_at_the_opposite_face_eV": 2.67, "k_mesh": [4, 4, 1], "largest_force_eV_per_angstrom": 0.114, "relaxation_settled": true, "thickest_mixed_layer_angstrom": 0.0, "contact_atoms": 41, "contact_atoms_over_3.6_angstrom_from_the_semiconductors": 32, "structure_from_the_learned_potential": {"lattice_angstrom": [[-1.553, 8.069, 0.0], [-6.212, -5.38, 0.0], [-1.84, -1.247, 37.725]], "species": ["Cu", "Cu", "Cu", "Cu", "Cu", "Cu", "Cu", "Cu", "La", "La", "La", "La", "N", "N", "N", "N", "N", "N", "N", "Al", "Al", "Al", "Al", "Al", "Al", "Al", "N", "N", "N", "N", "N", "N", "N", "Al", "Al", "Al", "Al", "Al", "Al", "Al", "N", "N", "N", "N", "N", "N", "N", "Al", "Al", "Al", "Al", "Al", "Al", "Al", "N", "N", "N", "N", "N", "N", "N", "Al", "Al", "Al", "Al", "Al", "Al", "Al", "N", "N", "N", "N", "N", "N", "N", "Al", "Al", "Al", "Al", "Al", "Al", "Al", "N", "N", "N", "N", "N", "N", "N", "Al", "Al", "Al", "Al", "Al", "Al", "Al", "N", "N", "N", "N", "N", "N", "N", "Al", "Al", "Al", "Al", "Al", "Al", "Al", "N", "N", "N", "N", "N", "N", "N", "Al", "Al", "Al", "Al", "Al", "Al", "Al", "N", "N", "N", "N", "N", "N", "N", "Al", "Al", "Al", "Al", "Al", "Al", "Al", "Cu", "La", "La", "La", "La", "Cu", "Cu", "Cu", "Cu", "Cu", "Cu", "Cu", "Cu", "La", "La", "La", "La", "Cu", "Cu", "Cu", "Cu", "Cu", "Cu", "Cu", "Cu", "La", "La", "La", "La"], "cartesian_positions_angstrom": [[-6.236, 0.014, -14.505], [-2.358, 4.923, -14.477], [-4.661, -1.774, -14.45], [-5.465, 2.266, -14.458], [-2.359, -1.318, -14.391], [-3.108, 2.698, -14.39], [-5.466, -4.04, -14.378], [-1.575, 0.906, -14.302], [-4.681, 4.498, -12.405], [-1.655, 6.953, -12.363], [-6.775, -2.184, -12.364], [-4.067, 0.644, -12.35], [-6.211, -0.002, -10.472], [-3.144, 5.399, -10.371], [-4.658, -2.737, -10.369], [-4.623, 2.706, -10.371], [-3.14, 0.028, -10.25], [-1.566, 8.023, -10.248], [-1.511, 2.702, -10.245], [-6.162, 1.789, -9.695], [-4.686, -0.945, -9.694], [-1.578, 4.53, -9.692], [-6.185, -3.639, -9.642], [-1.614, -0.897, -9.639], [-3.075, 1.84, -9.64], [-4.657, 4.477, -9.586], [-6.193, 1.783, -7.805], [-1.555, 4.503, -7.803], [-4.676, -0.91, -7.804], [-6.2, -3.595, -7.765], [-3.105, 1.805, -7.764], [-1.566, -0.904, -7.764], [-4.658, 4.481, -7.74], [-1.544, 2.699, -7.18], [-7.761, 2.676, -7.18], [-6.212, -0.001, -7.176], [-3.12, 0.001, -7.179], [-4.667, -2.688, -7.15], [-4.658, 2.68, -7.149], [-3.099, 5.384, -7.149], [-4.659, -2.688, -5.272], [-6.212, -0.001, -5.288], [-3.111, -0.001, -5.286], [-4.662, 2.687, -5.271], [0.002, -0.005, -5.287], [-1.551, 2.693, -5.287], [-3.103, 5.377, -5.271], [-6.214, -3.59, -4.678], [-1.55, 4.481, -4.672], [-4.66, -0.895, -4.672], [-6.214, 1.79, -4.672], [-1.554, -0.895, -4.678], [-3.104, 1.792, -4.678], [-4.659, 4.482, -4.671], [-6.212, -3.586, -2.781], [-1.553, 4.483, -2.781], [-4.659, -0.897, -2.781], [-6.212, 1.793, -2.781], [-1.553, -0.897, -2.781], [-3.106, 1.793, -2.781], [-4.659, 4.483, -2.781], [-4.659, -2.69, -2.193], [-6.212, 0.0, -2.193], [-3.106, 0.0, -2.193], [-4.659, 2.69, -2.193], [0.0, 0.0, -2.193], [-1.553, 2.69, -2.193], [-3.106, 5.38, -2.193], [-4.659, -2.69, -0.294], [-6.212, 0.0, -0.294], [-3.106, 0.0, -0.294], [-4.659, 2.69, -0.294], [0.0, 0.0, -0.294], [-1.553, 2.69, -0.294], [-3.106, 5.38, -0.294], [-6.212, -3.586, 0.294], [-1.553, 4.483, 0.294], [-4.659, -0.897, 0.294], [-6.212, 1.793, 0.294], [-1.553, -0.897, 0.294], [-3.106, 1.793, 0.294], [-4.659, 4.483, 0.294], [-6.212, -3.586, 2.193], [-1.553, 4.483, 2.193], [-4.659, -0.897, 2.193], [-6.212, 1.793, 2.193], [-1.553, -0.897, 2.193], [-3.106, 1.793, 2.193], [-4.659, 4.483, 2.193], [-4.659, -2.69, 2.781], [-6.212, 0.0, 2.781], [-3.106, 0.0, 2.781], [-4.659, 2.69, 2.781], [0.0, 0.0, 2.781], [-1.553, 2.69, 2.781], [-3.106, 5.38, 2.781], [-4.662, -2.688, 4.695], [-6.218, -0.006, 4.691], [-3.103, -0.008, 4.7], [-4.662, 2.691, 4.698], [-0.004, 0.001, 4.686], [-1.548, 2.698, 4.69], [-3.096, 5.382, 4.685], [-6.217, -3.59, 5.262], [-1.557, 4.486, 5.283], [-4.667, -0.894, 5.263], [-6.226, 1.785, 5.252], [-1.542, -0.904, 5.273], [-3.096, 1.794, 5.241], [-4.649, 4.499, 5.246], [-3.09, 1.796, 7.142], [-4.64, 4.509, 7.149], [-6.233, 1.775, 7.159], [-6.22, -3.592, 7.182], [-4.669, -0.891, 7.194], [-1.53, -0.907, 7.2], [-1.563, 4.491, 7.224], [-4.668, 2.696, 7.623], [-3.087, 0.005, 7.685], [-4.655, -2.706, 7.702], [-1.557, 2.692, 7.755], [-7.749, 2.693, 7.778], [-6.222, 0.002, 7.777], [-3.115, 5.388, 7.819], [-4.695, 2.692, 9.468], [-3.077, 0.026, 9.594], [-4.652, -2.721, 9.607], [-1.602, 2.684, 9.701], [-7.708, 2.71, 9.729], [-6.194, -0.037, 9.768], [-3.146, 5.41, 9.82], [-3.213, 1.812, 10.118], [-4.572, -0.946, 10.099], [-4.715, 4.387, 10.274], [-6.129, 1.795, 10.293], [-6.225, -3.526, 10.295], [-1.533, -0.791, 10.33], [-1.584, 4.461, 10.4], [-4.568, 2.608, 12.22], [-5.763, -0.528, 13.033], [-3.462, 5.671, 13.076], [-2.118, 1.891, 13.159], [-6.963, 3.243, 13.214], [-4.924, 1.477, 14.88], [-4.212, 3.665, 14.895], [-3.396, -0.355, 15.032], [-4.224, -2.576, 15.05], [-7.286, 0.991, 15.176], [-1.857, 4.14, 15.178], [-1.109, 0.063, 15.394], [-6.506, -3.016, 15.391], [-3.462, 5.857, 17.161], [-6.456, 3.219, 17.211], [-2.703, 1.914, 17.194], [-5.694, -0.732, 17.141], [-1.083, 0.102, 19.146], [-4.197, -2.582, 19.221], [-1.855, 4.14, 19.22], [-4.968, 1.447, 19.276], [-7.3, 0.996, 19.205], [-4.184, 3.695, 19.298], [-6.522, -3.03, 19.154], [-3.408, -0.346, 19.212], [-3.426, 5.957, 21.266], [-6.547, 3.247, 21.256], [-2.621, 1.872, 21.273], [-5.733, -0.791, 21.264]]}, "structure_relaxed_in_r2scan": {"lattice_angstrom": [[-1.553, 8.069, 0.0], [-6.212, -5.38, 0.0], [-1.84, -1.236, 37.911]], "species": ["Cu", "Cu", "Cu", "Cu", "Cu", "Cu", "Cu", "Cu", "La", "La", "La", "La", "N", "N", "N", "N", "N", "N", "N", "Al", "Al", "Al", "Al", "Al", "Al", "Al", "N", "N", "N", "N", "N", "N", "N", "Al", "Al", "Al", "Al", "Al", "Al", "Al", "N", "N", "N", "N", "N", "N", "N", "Al", "Al", "Al", "Al", "Al", "Al", "Al", "N", "N", "N", "N", "N", "N", "N", "Al", "Al", "Al", "Al", "Al", "Al", "Al", "N", "N", "N", "N", "N", "N", "N", "Al", "Al", "Al", "Al", "Al", "Al", "Al", "N", "N", "N", "N", "N", "N", "N", "Al", "Al", "Al", "Al", "Al", "Al", "Al", "N", "N", "N", "N", "N", "N", "N", "Al", "Al", "Al", "Al", "Al", "Al", "Al", "N", "N", "N", "N", "N", "N", "N", "Al", "Al", "Al", "Al", "Al", "Al", "Al", "N", "N", "N", "N", "N", "N", "N", "Al", "Al", "Al", "Al", "Al", "Al", "Al", "Cu", "La", "La", "La", "La", "Cu", "Cu", "Cu", "Cu", "Cu", "Cu", "Cu", "Cu", "La", "La", "La", "La", "Cu", "Cu", "Cu", "Cu", "Cu", "Cu", "Cu", "Cu", "La", "La", "La", "La"], "cartesian_positions_angstrom": [[-6.242, 0.011, -14.539], [-2.358, 4.933, -14.492], [-4.66, -1.771, -14.45], [-5.462, 2.27, -14.481], [-2.359, -1.316, -14.402], [-3.111, 2.7, -14.418], [-5.467, -4.045, -14.38], [-1.579, 0.915, -14.312], [-4.683, 4.492, -12.408], [-1.646, 6.988, -12.391], [-6.814, -2.186, -12.387], [-4.039, 0.63, -12.382], [-6.212, 0.001, -10.415], [-3.147, 5.394, -10.313], [-4.649, -2.733, -10.314], [-4.627, 2.716, -10.314], [-3.142, 0.033, -10.234], [-1.565, 8.02, -10.226], [-1.506, 2.708, -10.224], [-6.163, 1.789, -9.688], [-4.687, -0.939, -9.69], [-1.575, 4.533, -9.684], [-6.182, -3.637, -9.648], [-1.613, -0.896, -9.644], [-3.076, 1.844, -9.645], [-4.657, 4.48, -9.566], [-6.196, 1.784, -7.776], [-1.553, 4.502, -7.774], [-4.674, -0.905, -7.777], [-6.201, -3.594, -7.746], [-3.104, 1.806, -7.744], [-1.566, -0.901, -7.744], [-4.658, 4.483, -7.709], [-1.544, 2.699, -7.185], [-7.762, 2.678, -7.186], [-6.211, 0.0, -7.175], [-3.118, 0.003, -7.184], [-4.667, -2.686, -7.154], [-4.658, 2.68, -7.153], [-3.098, 5.386, -7.152], [-4.66, -2.686, -5.26], [-6.211, -0.0, -5.273], [-3.11, 0.001, -5.275], [-4.661, 2.687, -5.259], [0.001, -0.004, -5.276], [-1.55, 2.692, -5.276], [-3.102, 5.379, -5.258], [-6.213, -3.589, -4.685], [-1.55, 4.481, -4.68], [-4.659, -0.893, -4.679], [-6.214, 1.791, -4.68], [-1.554, -0.894, -4.685], [-3.103, 1.793, -4.685], [-4.659, 4.483, -4.68], [-6.212, -3.586, -2.781], [-1.553, 4.483, -2.781], [-4.659, -0.897, -2.781], [-6.212, 1.793, -2.781], [-1.553, -0.897, -2.781], [-3.106, 1.793, -2.781], [-4.659, 4.483, -2.781], [-4.659, -2.69, -2.193], [-6.212, 0.0, -2.193], [-3.106, 0.0, -2.193], [-4.659, 2.69, -2.193], [0.0, 0.0, -2.193], [-1.553, 2.69, -2.193], [-3.106, 5.38, -2.193], [-4.659, -2.69, -0.294], [-6.212, 0.0, -0.294], [-3.106, 0.0, -0.294], [-4.659, 2.69, -0.294], [0.0, 0.0, -0.294], [-1.553, 2.69, -0.294], [-3.106, 5.38, -0.294], [-6.212, -3.586, 0.294], [-1.553, 4.483, 0.294], [-4.659, -0.897, 0.294], [-6.212, 1.793, 0.294], [-1.553, -0.897, 0.294], [-3.106, 1.793, 0.294], [-4.659, 4.483, 0.294], [-6.212, -3.586, 2.193], [-1.553, 4.483, 2.193], [-4.659, -0.897, 2.193], [-6.212, 1.793, 2.193], [-1.553, -0.897, 2.193], [-3.106, 1.793, 2.193], [-4.659, 4.483, 2.193], [-4.659, -2.69, 2.781], [-6.212, 0.0, 2.781], [-3.106, 0.0, 2.781], [-4.659, 2.69, 2.781], [0.0, 0.0, 2.781], [-1.553, 2.69, 2.781], [-3.106, 5.38, 2.781], [-4.66, -2.688, 4.684], [-6.218, -0.006, 4.68], [-3.104, -0.007, 4.687], [-4.662, 2.691, 4.683], [-0.003, -0.0, 4.678], [-1.55, 2.696, 4.68], [-3.098, 5.38, 4.677], [-6.215, -3.588, 5.27], [-1.556, 4.485, 5.293], [-4.667, -0.895, 5.276], [-6.221, 1.784, 5.263], [-1.545, -0.906, 5.28], [-3.1, 1.794, 5.253], [-4.651, 4.494, 5.263], [-3.094, 1.796, 7.14], [-4.643, 4.5, 7.158], [-6.229, 1.774, 7.156], [-6.222, -3.59, 7.17], [-4.67, -0.894, 7.188], [-1.536, -0.909, 7.186], [-1.561, 4.489, 7.213], [-4.669, 2.688, 7.668], [-3.089, 0.004, 7.708], [-4.66, -2.707, 7.731], [-1.56, 2.691, 7.778], [-7.751, 2.693, 7.781], [-6.222, -0.0, 7.806], [-3.109, 5.384, 7.834], [-4.695, 2.679, 9.512], [-3.081, 0.014, 9.593], [-4.654, -2.72, 9.621], [-1.601, 2.686, 9.691], [-7.724, 2.713, 9.687], [-6.196, -0.035, 9.764], [-3.138, 5.407, 9.8], [-3.202, 1.798, 10.171], [-4.576, -0.939, 10.133], [-4.706, 4.394, 10.291], [-6.173, 1.799, 10.335], [-6.228, -3.537, 10.32], [-1.524, -0.796, 10.325], [-1.585, 4.453, 10.44], [-4.574, 2.605, 12.284], [-5.75, -0.486, 13.135], [-3.46, 5.699, 13.166], [-2.106, 1.955, 13.263], [-6.906, 3.34, 13.361], [-4.907, 1.508, 14.973], [-4.184, 3.695, 14.991], [-3.388, -0.323, 15.158], [-4.202, -2.547, 15.213], [-7.264, 1.024, 15.316], [-1.834, 4.172, 15.311], [-1.099, 0.086, 15.475], [-6.494, -2.986, 15.507], [-3.453, 5.874, 17.266], [-6.452, 3.227, 17.326], [-2.694, 1.944, 17.296], [-5.678, -0.702, 17.272], [-1.076, 0.117, 19.253], [-4.192, -2.568, 19.33], [-1.851, 4.155, 19.322], [-4.959, 1.466, 19.392], [-7.292, 1.019, 19.318], [-4.18, 3.715, 19.403], [-6.52, -3.009, 19.262], [-3.398, -0.323, 19.317], [-3.427, 5.964, 21.376], [-6.541, 3.267, 21.369], [-2.61, 1.896, 21.384], [-5.736, -0.774, 21.378]]}}, {"contact_face": "(11-20)", "contact_strains_percent": [6.4, -4.5], "area_angstrom2": 58.5, "formula": "Al63Cu27La15N63", "electron_barrier_eV": 2.42, "hole_barrier_eV": 3.19, "interface_energy_J_per_m2": 1.5, "rough_electron_barrier_at_the_opposite_face_eV": 2.83, "k_mesh": [4, 4, 1], "largest_force_eV_per_angstrom": 0.07, "relaxation_settled": true, "thickest_mixed_layer_angstrom": 0.0, "contact_atoms": 42, "contact_atoms_over_3.6_angstrom_from_the_semiconductors": 30, "structure_from_the_learned_potential": {"lattice_angstrom": [[-1.553, 8.069, 0.0], [-6.212, -5.38, 0.0], [-1.016, -1.738, 38.034]], "species": ["La", "La", "Cu", "Cu", "Cu", "Cu", "La", "La", "Cu", "Cu", "La", "N", "N", "N", "N", "N", "N", "N", "Al", "Al", "Al", "Al", "Al", "Al", "Al", "N", "N", "N", "N", "N", "N", "N", "Al", "Al", "Al", "Al", "Al", "Al", "Al", "N", "N", "N", "N", "N", "N", "N", "Al", "Al", "Al", "Al", "Al", "Al", "Al", "N", "N", "N", "N", "N", "N", "N", "Al", "Al", "Al", "Al", "Al", "Al", "Al", "N", "N", "N", "N", "N", "N", "N", "Al", "Al", "Al", "Al", "Al", "Al", "Al", "N", "N", "N", "N", "N", "N", "N", "Al", "Al", "Al", "Al", "Al", "Al", "Al", "N", "N", "N", "N", "N", "N", "N", "Al", "Al", "Al", "Al", "Al", "Al", "Al", "N", "N", "N", "N", "N", "N", "N", "Al", "Al", "Al", "Al", "Al", "Al", "Al", "N", "N", "N", "N", "N", "N", "N", "Al", "Al", "Al", "Al", "Al", "Al", "Al", "Cu", "Cu", "Cu", "Cu", "Cu", "La", "La", "La", "Cu", "Cu", "Cu", "Cu", "La", "Cu", "Cu", "Cu", "Cu", "La", "La", "Cu", "Cu", "Cu", "Cu", "La", "La", "Cu", "Cu", "Cu", "Cu", "La", "La"], "cartesian_positions_angstrom": [[-2.827, 5.857, -14.807], [-1.954, 1.425, -14.708], [-7.006, 2.637, -14.489], [-3.964, -0.876, -14.476], [-4.584, 3.242, -14.457], [-6.456, -1.271, -14.404], [-4.846, -3.124, -12.559], [-5.285, 0.958, -12.342], [-2.763, -0.606, -12.298], [-1.838, 7.778, -12.27], [-2.586, 3.904, -12.077], [-4.644, 2.683, -10.426], [-3.136, -0.027, -10.373], [-6.214, -5.368, -10.324], [-6.196, 0.035, -10.275], [-1.568, 2.757, -10.264], [-4.676, -2.72, -10.236], [-3.072, 5.308, -10.225], [-1.56, -0.92, -9.741], [-3.103, 1.758, -9.712], [-4.654, -0.92, -9.671], [-6.261, -3.593, -9.662], [-6.229, 1.845, -9.637], [-4.667, 4.455, -9.647], [-1.474, 4.53, -9.518], [-1.556, -0.898, -7.816], [-3.113, 1.785, -7.811], [-4.656, -0.899, -7.78], [-6.21, 1.806, -7.769], [-6.228, -3.594, -7.774], [-4.659, 4.467, -7.769], [-1.533, 4.492, -7.686], [-3.1, -0.006, -7.186], [-4.667, -2.698, -7.181], [-0.015, -0.003, -7.172], [-3.116, 5.39, -7.168], [-4.65, 2.685, -7.162], [-1.563, 2.676, -7.159], [-6.184, 0.013, -7.139], [-4.662, -2.693, -5.284], [-6.202, 0.004, -5.261], [-3.103, -0.001, -5.288], [-4.656, 2.686, -5.275], [-0.002, -0.004, -5.28], [-1.559, 2.682, -5.272], [-3.112, 5.385, -5.276], [-6.213, -3.589, -4.678], [-1.555, 4.483, -4.682], [-4.653, -0.9, -4.676], [-6.212, 1.796, -4.672], [-1.554, -0.896, -4.675], [-3.107, 1.787, -4.672], [-4.661, 4.483, -4.678], [-6.212, -3.586, -2.781], [-1.553, 4.483, -2.781], [-4.659, -0.897, -2.781], [-6.212, 1.793, -2.781], [-1.553, -0.897, -2.781], [-3.106, 1.793, -2.781], [-4.659, 4.483, -2.781], [-4.659, -2.69, -2.193], [-6.212, 0.0, -2.193], [-3.106, 0.0, -2.193], [-4.659, 2.69, -2.193], [0.0, 0.0, -2.193], [-1.553, 2.69, -2.193], [-3.106, 5.38, -2.193], [-4.659, -2.69, -0.294], [-6.212, 0.0, -0.294], [-3.106, 0.0, -0.294], [-4.659, 2.69, -0.294], [0.0, 0.0, -0.294], [-1.553, 2.69, -0.294], [-3.106, 5.38, -0.294], [-6.212, -3.586, 0.294], [-1.553, 4.483, 0.294], [-4.659, -0.897, 0.294], [-6.212, 1.793, 0.294], [-1.553, -0.897, 0.294], [-3.106, 1.793, 0.294], [-4.659, 4.483, 0.294], [-6.212, -3.586, 2.193], [-1.553, 4.483, 2.193], [-4.659, -0.897, 2.193], [-6.212, 1.793, 2.193], [-1.553, -0.897, 2.193], [-3.106, 1.793, 2.193], [-4.659, 4.483, 2.193], [-4.659, -2.69, 2.781], [-6.212, 0.0, 2.781], [-3.106, 0.0, 2.781], [-4.659, 2.69, 2.781], [0.0, 0.0, 2.781], [-1.553, 2.69, 2.781], [-3.106, 5.38, 2.781], [-4.663, -2.688, 4.694], [-6.212, 0.006, 4.693], [-3.103, -0.003, 4.694], [-4.666, 2.685, 4.687], [0.005, -0.002, 4.692], [-1.552, 2.691, 4.696], [-3.104, 5.382, 4.693], [-6.213, -3.594, 5.261], [-1.549, 4.488, 5.26], [-4.662, -0.892, 5.259], [-6.214, 1.793, 5.28], [-1.544, -0.893, 5.264], [-3.113, 1.795, 5.251], [-4.659, 4.479, 5.246], [-4.658, 4.478, 7.148], [-3.118, 1.798, 7.158], [-1.548, 4.492, 7.182], [-4.663, -0.887, 7.18], [-6.214, -3.6, 7.185], [-1.534, -0.886, 7.188], [-6.214, 1.788, 7.22], [-4.651, -2.693, 7.696], [-1.565, 2.688, 7.696], [-3.098, 0.009, 7.711], [-3.122, 5.382, 7.712], [-4.658, 2.701, 7.754], [-6.212, -0.005, 7.769], [-7.753, 2.691, 7.792], [-4.649, -2.692, 9.592], [-1.586, 2.694, 9.605], [-3.149, 5.382, 9.62], [-3.081, 0.01, 9.619], [-4.643, 2.711, 9.672], [-6.223, -0.049, 9.758], [-7.73, 2.709, 9.799], [-1.642, 4.468, 10.177], [-4.604, -0.931, 10.21], [-6.223, -3.491, 10.194], [-3.11, 1.794, 10.257], [-1.544, -0.918, 10.26], [-4.687, 4.492, 10.32], [-6.139, 1.764, 10.361], [-3.079, -0.105, 12.073], [-4.697, 1.726, 12.537], [-3.874, -2.434, 12.552], [-3.006, 6.034, 12.569], [-2.207, 2.173, 12.646], [-6.352, -0.702, 13.002], [-5.94, -4.943, 13.004], [-3.825, 3.883, 14.651], [-4.907, -2.64, 14.845], [-1.919, 6.274, 14.872], [-1.122, 2.408, 14.881], [-5.714, 1.52, 14.889], [-3.026, -0.114, 14.942], [-2.229, 2.169, 17.03], [-3.015, 6.108, 17.017], [-4.594, 1.715, 17.035], [-3.819, -2.412, 17.0], [-5.762, -4.841, 17.063], [-6.5, -0.782, 17.059], [-5.703, 1.462, 19.205], [-4.965, -2.592, 19.146], [-1.855, 6.38, 19.148], [-1.119, 2.338, 19.207], [-3.024, -0.126, 19.162], [-3.799, 3.922, 19.13], [-2.965, 6.194, 21.289], [-2.22, 2.105, 21.375], [-3.855, -2.344, 21.288], [-4.574, 1.646, 21.358], [-6.508, -0.807, 21.376], [-5.735, -4.831, 21.384]]}, "structure_relaxed_in_r2scan": {"lattice_angstrom": [[-1.553, 8.069, 0.0], [-6.212, -5.38, 0.0], [-1.078, -1.857, 38.198]], "species": ["La", "La", "Cu", "Cu", "Cu", "Cu", "La", "La", "Cu", "Cu", "La", "N", "N", "N", "N", "N", "N", "N", "Al", "Al", "Al", "Al", "Al", "Al", "Al", "N", "N", "N", "N", "N", "N", "N", "Al", "Al", "Al", "Al", "Al", "Al", "Al", "N", "N", "N", "N", "N", "N", "N", "Al", "Al", "Al", "Al", "Al", "Al", "Al", "N", "N", "N", "N", "N", "N", "N", "Al", "Al", "Al", "Al", "Al", "Al", "Al", "N", "N", "N", "N", "N", "N", "N", "Al", "Al", "Al", "Al", "Al", "Al", "Al", "N", "N", "N", "N", "N", "N", "N", "Al", "Al", "Al", "Al", "Al", "Al", "Al", "N", "N", "N", "N", "N", "N", "N", "Al", "Al", "Al", "Al", "Al", "Al", "Al", "N", "N", "N", "N", "N", "N", "N", "Al", "Al", "Al", "Al", "Al", "Al", "Al", "N", "N", "N", "N", "N", "N", "N", "Al", "Al", "Al", "Al", "Al", "Al", "Al", "Cu", "Cu", "Cu", "Cu", "Cu", "La", "La", "La", "Cu", "Cu", "Cu", "Cu", "La", "Cu", "Cu", "Cu", "Cu", "La", "La", "Cu", "Cu", "Cu", "Cu", "La", "La", "Cu", "Cu", "Cu", "Cu", "La", "La"], "cartesian_positions_angstrom": [[-2.805, 6.043, -14.802], [-1.891, 1.588, -14.767], [-7.0, 2.815, -14.49], [-3.93, -0.694, -14.501], [-4.564, 3.296, -14.527], [-6.42, -1.117, -14.465], [-4.759, -2.948, -12.58], [-5.401, 1.051, -12.372], [-2.799, -0.34, -12.314], [-1.848, 8.044, -12.268], [-2.572, 3.84, -12.086], [-4.65, 2.682, -10.364], [-3.121, -0.018, -10.319], [-6.21, -5.37, -10.282], [-6.191, 0.045, -10.246], [-1.571, 2.757, -10.221], [-4.672, -2.704, -10.241], [-3.075, 5.305, -10.23], [-1.555, -0.931, -9.761], [-3.106, 1.765, -9.692], [-4.653, -0.901, -9.676], [-6.256, -3.585, -9.68], [-6.225, 1.847, -9.62], [-4.664, 4.459, -9.656], [-1.478, 4.54, -9.534], [-1.554, -0.902, -7.805], [-3.114, 1.784, -7.778], [-4.656, -0.902, -7.763], [-6.209, 1.806, -7.74], [-6.223, -3.591, -7.766], [-4.661, 4.469, -7.756], [-1.537, 4.494, -7.683], [-3.098, -0.011, -7.19], [-4.666, -2.698, -7.183], [-0.017, -0.001, -7.18], [-3.116, 5.391, -7.176], [-4.65, 2.688, -7.16], [-1.559, 2.679, -7.171], [-6.187, 0.01, -7.146], [-4.662, -2.693, -5.276], [-6.203, 0.003, -5.254], [-3.102, -0.004, -5.28], [-4.655, 2.688, -5.264], [-0.004, -0.003, -5.274], [-1.557, 2.684, -5.269], [-3.111, 5.382, -5.271], [-6.214, -3.588, -4.684], [-1.554, 4.482, -4.688], [-4.653, -0.901, -4.682], [-6.212, 1.796, -4.679], [-1.554, -0.898, -4.681], [-3.105, 1.787, -4.68], [-4.661, 4.484, -4.682], [-6.212, -3.586, -2.781], [-1.553, 4.483, -2.781], [-4.659, -0.897, -2.781], [-6.212, 1.793, -2.781], [-1.553, -0.897, -2.781], [-3.106, 1.793, -2.781], [-4.659, 4.483, -2.781], [-4.659, -2.69, -2.193], [-6.212, 0.0, -2.193], [-3.106, 0.0, -2.193], [-4.659, 2.69, -2.193], [0.0, 0.0, -2.193], [-1.553, 2.69, -2.193], [-3.106, 5.38, -2.193], [-4.659, -2.69, -0.294], [-6.212, 0.0, -0.294], [-3.106, 0.0, -0.294], [-4.659, 2.69, -0.294], [0.0, 0.0, -0.294], [-1.553, 2.69, -0.294], [-3.106, 5.38, -0.294], [-6.212, -3.586, 0.294], [-1.553, 4.483, 0.294], [-4.659, -0.897, 0.294], [-6.212, 1.793, 0.294], [-1.553, -0.897, 0.294], [-3.106, 1.793, 0.294], [-4.659, 4.483, 0.294], [-6.212, -3.586, 2.193], [-1.553, 4.483, 2.193], [-4.659, -0.897, 2.193], [-6.212, 1.793, 2.193], [-1.553, -0.897, 2.193], [-3.106, 1.793, 2.193], [-4.659, 4.483, 2.193], [-4.659, -2.69, 2.781], [-6.212, 0.0, 2.781], [-3.106, 0.0, 2.781], [-4.659, 2.69, 2.781], [0.0, 0.0, 2.781], [-1.553, 2.69, 2.781], [-3.106, 5.38, 2.781], [-4.664, -2.688, 4.683], [-6.212, 0.006, 4.683], [-3.103, -0.001, 4.685], [-4.665, 2.687, 4.68], [0.005, 0.0, 4.684], [-1.552, 2.692, 4.684], [-3.105, 5.383, 4.683], [-6.214, -3.59, 5.274], [-1.55, 4.488, 5.268], [-4.662, -0.892, 5.266], [-6.214, 1.794, 5.289], [-1.544, -0.891, 5.273], [-3.11, 1.797, 5.263], [-4.661, 4.481, 5.257], [-4.663, 4.479, 7.148], [-3.113, 1.799, 7.158], [-1.552, 4.491, 7.17], [-4.662, -0.89, 7.169], [-6.217, -3.592, 7.182], [-1.533, -0.885, 7.18], [-6.213, 1.79, 7.209], [-4.653, -2.69, 7.733], [-1.565, 2.696, 7.741], [-3.099, 0.007, 7.732], [-3.12, 5.381, 7.733], [-4.654, 2.698, 7.775], [-6.214, -0.01, 7.789], [-7.751, 2.698, 7.815], [-4.656, -2.688, 9.617], [-1.587, 2.715, 9.638], [-3.153, 5.385, 9.619], [-3.083, 0.007, 9.619], [-4.641, 2.705, 9.678], [-6.221, -0.043, 9.73], [-7.728, 2.716, 9.778], [-1.649, 4.498, 10.26], [-4.607, -0.922, 10.252], [-6.23, -3.487, 10.267], [-3.106, 1.783, 10.29], [-1.539, -0.912, 10.272], [-4.684, 4.494, 10.339], [-6.144, 1.757, 10.367], [-3.062, -0.15, 12.111], [-4.679, 1.678, 12.571], [-3.891, -2.464, 12.576], [-2.97, 5.946, 12.542], [-2.138, 2.105, 12.658], [-6.333, -0.743, 13.12], [-5.923, -5.014, 13.084], [-3.799, 3.857, 14.631], [-4.892, -2.695, 14.922], [-1.928, 6.272, 14.932], [-1.121, 2.353, 14.941], [-5.669, 1.461, 14.964], [-3.011, -0.151, 14.958], [-2.22, 2.133, 17.096], [-3.005, 6.06, 17.076], [-4.582, 1.684, 17.114], [-3.807, -2.417, 17.08], [-5.744, -4.86, 17.138], [-6.49, -0.817, 17.163], [-5.696, 1.452, 19.31], [-4.954, -2.594, 19.246], [-1.866, 6.363, 19.237], [-1.115, 2.322, 19.303], [-3.012, -0.146, 19.244], [-3.803, 3.914, 19.219], [-2.963, 6.183, 21.404], [-2.226, 2.105, 21.472], [-3.871, -2.32, 21.41], [-4.58, 1.682, 21.476], [-6.533, -0.802, 21.458], [-5.725, -4.822, 21.432]]}}], "notes_on_the_results": {"notes": ["the search could add or remove atoms at the chemical potentials given, as if from a reservoir, and the interface energy includes what that gained; had the two crystals been their only source, with pure elements left over, the same cells would give 1.53 J/m², or less if those elements reacted in turn"]}, "run_times": ["structure search with the learned potential PET-MAD, 3 runs (167 to 186 atoms): 847 to 1,001 s each on 16 vCPUs (AMD EPYC).", "r²SCAN relaxation in our DFT code, 3 runs (167 to 186 atoms): 208 to 384 s each on 16 vCPUs (AMD EPYC, Intel Xeon).", "r²SCAN single point in our DFT code (186 atoms): 2,070 s on 16 vCPUs (AMD EPYC).", "r²SCAN single point in our DFT code, 2 runs (167 to 168 atoms): 231 to 234 s each on 16 vCPUs (AMD EPYC)."]}